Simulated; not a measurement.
{"series": "Wet etching by HF, with 3 further water molecules: Si(OH)₂ in a ring of O and SiH₂", "what_changes": "the ring's size", "about": "These values are gathered from the members' own records, and the series may have further members that aren't given here. A pair of members is compared in the methods that have both. The methods disagree on it if two put it in opposite orders, each by more than any stated margin, and it's otherwise too close to tell if one is within that margin. Signs are counted likewise. A percentage is null where the mean size is within the margin. Agreement between methods doesn't show that they're right.", "quantities": [{"quantity": "the free-energy barrier at 25 °C, in kJ/mol, as the largest rise from the separate reactants, their complex or an intermediate", "methods_and_checks": ["Each cluster is a free molecule, whose name gives the bond that breaks after a dash, or as atoms 1 and 2 of its SMILES, and one step's rate isn't a film's etch rate. The functionals' values are def2-TZVPD single points by PySCF 2.15.1, in SMD water unless another continuum is named, on B3LYP-D4's structures, which a learned potential proposed, and with B3LYP-D4's vibrations. Any CCSD(T) is Psi4 1.11's DLPNO, with MP2's correction to the basis limit and ωB97M-V's solvation. The separate reactants are the cluster alone, and the etchant with its waters, each at 1 mol/L but for water, which is pure. Every method's barrier is along the path whose top is the lowest found by ωB97M-V, though it may start from a minimum beside that path, and every method's highest free energy is on that same path, which needn't be the lowest by the other methods. These calculations missed their check against measurements. ωB97M-V's barriers are 13 kJ/mol (17%) off on average for molecules in water, and order 49 of 53 clearly different pairs rightly, but its differences are about as far off as the measured ones are large. Against films' etch rates it's 27 kJ/mol (30%) off for Si, Ge and their compounds, and 44 (54%) too low for metals' oxides. It orders only 24 of 35 clear pairs of films rightly, and wrongly makes nitride faster than silica in dilute HF, and Ge slower than Si in H₂O₂."], "members": [{"member": "Si(OH)₂–O in the ring Si(OH)₂O(SiH₂O)", "note": "Associative.", "ωB97M-V": 29.8, "PBE0-D3(BJ)": 31.1, "r²SCAN-D4": 23.8, "LC-ωPBE-D3(BJ)": 33.4, "CCSD(T)": 36.7, "ωB97M-V in C-PCM": 33.8}, {"member": "Si(OH)₂–O in the ring Si(OH)₂O(SiH₂O)₂", "note": "Associative.", "ωB97M-V": 52.4, "PBE0-D3(BJ)": 52.9, "r²SCAN-D4": 45.5, "LC-ωPBE-D3(BJ)": 52.7, "ωB97M-V in C-PCM": 62.8}, {"member": "Si(OH)₂–O in the ring Si(OH)₂O(SiH₂O)₃", "note": "Associative.", "ωB97M-V": 55.3, "PBE0-D3(BJ)": 61.8, "r²SCAN-D4": 49.2, "LC-ωPBE-D3(BJ)": 60.0}, {"member": "Si(OH)₂–O in the ring Si(OH)₂O(SiH₂O)₄", "note": "Associative.", "ωB97M-V": 45.9, "PBE0-D3(BJ)": 50.8, "r²SCAN-D4": 42.4, "LC-ωPBE-D3(BJ)": 48.9, "ωB97M-V in C-PCM": 55.4}]}, {"quantity": "the path's highest free energy above the separate reactants at 25 °C, in kJ/mol", "methods_and_checks": ["Each cluster is a free molecule, whose name gives the bond that breaks after a dash, or as atoms 1 and 2 of its SMILES, and one step's rate isn't a film's etch rate. The functionals' values are def2-TZVPD single points by PySCF 2.15.1, in SMD water unless another continuum is named, on B3LYP-D4's structures, which a learned potential proposed, and with B3LYP-D4's vibrations. Any CCSD(T) is Psi4 1.11's DLPNO, with MP2's correction to the basis limit and ωB97M-V's solvation. The separate reactants are the cluster alone, and the etchant with its waters, each at 1 mol/L but for water, which is pure. Every method's barrier is along the path whose top is the lowest found by ωB97M-V, though it may start from a minimum beside that path, and every method's highest free energy is on that same path, which needn't be the lowest by the other methods. These calculations missed their check against measurements. ωB97M-V's barriers are 13 kJ/mol (17%) off on average for molecules in water, and order 49 of 53 clearly different pairs rightly, but its differences are about as far off as the measured ones are large. Against films' etch rates it's 27 kJ/mol (30%) off for Si, Ge and their compounds, and 44 (54%) too low for metals' oxides. It orders only 24 of 35 clear pairs of films rightly, and wrongly makes nitride faster than silica in dilute HF, and Ge slower than Si in H₂O₂."], "members": [{"member": "Si(OH)₂–O in the ring Si(OH)₂O(SiH₂O)", "ωB97M-V": 29.8, "PBE0-D3(BJ)": 31.1, "r²SCAN-D4": 23.8, "LC-ωPBE-D3(BJ)": 33.4, "CCSD(T)": 36.7, "ωB97M-V in C-PCM": 33.8}, {"member": "Si(OH)₂–O in the ring Si(OH)₂O(SiH₂O)₂", "ωB97M-V": 52.4, "PBE0-D3(BJ)": 52.9, "r²SCAN-D4": 45.5, "LC-ωPBE-D3(BJ)": 52.7, "ωB97M-V in C-PCM": 62.8}, {"member": "Si(OH)₂–O in the ring Si(OH)₂O(SiH₂O)₃", "ωB97M-V": 55.3, "PBE0-D3(BJ)": 61.8, "r²SCAN-D4": 49.2, "LC-ωPBE-D3(BJ)": 60.0}, {"member": "Si(OH)₂–O in the ring Si(OH)₂O(SiH₂O)₄", "ωB97M-V": 45.9, "PBE0-D3(BJ)": 50.8, "r²SCAN-D4": 42.4, "LC-ωPBE-D3(BJ)": 48.9, "ωB97M-V in C-PCM": 55.4}]}, {"quantity": "the free energy of the whole reaction with the neutral reagent, between separate molecules with no explicit water at 25 °C, in kJ/mol", "methods_and_checks": ["Each cluster is a free molecule, whose name gives the bond that breaks after a dash, or as atoms 1 and 2 of its SMILES, and one step's rate isn't a film's etch rate. The functionals' values are def2-TZVPD single points by PySCF 2.15.1, in SMD water unless another continuum is named, on B3LYP-D4's structures, which a learned potential proposed, and with B3LYP-D4's vibrations. Any CCSD(T) is Psi4 1.11's DLPNO, with MP2's correction to the basis limit and ωB97M-V's solvation. The separate reactants are the cluster alone, and the etchant with its waters, each at 1 mol/L but for water, which is pure.", "Against eight measured equilibria, ωB97M-V's net reactions are 28 kJ/mol (109%) too favourable for the four in which HF replaces a borate's OH, and 6 (47%) off on average for the rest.", "Against the NBS tables (Wagman et al., J. Phys. Chem. Ref. Data 11, Suppl. 2, 1982), ωB97M-V in SMD hydrates a lone HF 14 kJ/mol (43%) too weakly, and a water 4 kJ/mol (16%) too strongly, which by itself makes the side with HF too high."], "members": [{"member": "Si(OH)₂–O in the ring Si(OH)₂O(SiH₂O)", "ωB97M-V": -117.2, "PBE0-D3(BJ)": -114.9, "r²SCAN-D4": -122.8, "LC-ωPBE-D3(BJ)": -114.6, "CCSD(T)": -118.9, "ωB97M-V in C-PCM": -117.9}, {"member": "Si(OH)₂–O in the ring Si(OH)₂O(SiH₂O)₂", "ωB97M-V": -20.4, "PBE0-D3(BJ)": -22.1, "r²SCAN-D4": -27.4, "LC-ωPBE-D3(BJ)": -17.2, "CCSD(T)": -19.2, "ωB97M-V in C-PCM": -19.3}, {"member": "Si(OH)₂–O in the ring Si(OH)₂O(SiH₂O)₃", "ωB97M-V": -5.7, "PBE0-D3(BJ)": -5.5, "r²SCAN-D4": -10.5, "LC-ωPBE-D3(BJ)": -3.1, "CCSD(T)": -1.9, "ωB97M-V in C-PCM": -3.5}, {"member": "Si(OH)₂–O in the ring Si(OH)₂O(SiH₂O)₄", "ωB97M-V": -9.8, "PBE0-D3(BJ)": -8.6, "r²SCAN-D4": -14.4, "LC-ωPBE-D3(BJ)": -6.9, "CCSD(T)": -6.5, "ωB97M-V in C-PCM": -8.6}], "agreement": {"margin": 4.0, "all methods": {"on_each_member's_sign": {"agree": 3, "disagree": 0, "too_close_to_tell": 1}, "on_each_pair's_order": {"agree": 5, "disagree": 0, "too_close_to_tell": 1}}, "PBE0-D3(BJ) against ωB97M-V": {"on_each_member's_sign": {"agree": 4, "disagree": 0}, "on_each_pair's_order": {"agree": 5, "disagree": 0, "too_close_to_tell": 1}, "mean_difference": 0.5, "mean_absolute_difference_as_percent_of_the_mean_size": 3.5, "mean_absolute_difference_in_changes_between_members_as_percent_of_their_mean_size": 3.8}, "r²SCAN-D4 against ωB97M-V": {"on_each_member's_sign": {"agree": 4, "disagree": 0}, "on_each_pair's_order": {"agree": 5, "disagree": 0, "too_close_to_tell": 1}, "mean_difference": -5.5, "mean_absolute_difference_as_percent_of_the_mean_size": 14.4, "mean_absolute_difference_in_changes_between_members_as_percent_of_their_mean_size": 2.3}, "LC-ωPBE-D3(BJ) against ωB97M-V": {"on_each_member's_sign": {"agree": 3, "disagree": 0, "too_close_to_tell": 1}, "on_each_pair's_order": {"agree": 5, "disagree": 0, "too_close_to_tell": 1}, "mean_difference": 2.83, "mean_absolute_difference_as_percent_of_the_mean_size": 7.4, "mean_absolute_difference_in_changes_between_members_as_percent_of_their_mean_size": 0.6}, "CCSD(T) against ωB97M-V": {"on_each_member's_sign": {"agree": 3, "disagree": 0, "too_close_to_tell": 1}, "on_each_pair's_order": {"agree": 6, "disagree": 0}, "mean_difference": 1.65, "mean_absolute_difference_as_percent_of_the_mean_size": 6.5, "mean_absolute_difference_in_changes_between_members_as_percent_of_their_mean_size": 5.4}, "ωB97M-V in C-PCM against ωB97M-V": {"on_each_member's_sign": {"agree": 3, "disagree": 0, "too_close_to_tell": 1}, "on_each_pair's_order": {"agree": 6, "disagree": 0}, "mean_difference": 0.95, "mean_absolute_difference_as_percent_of_the_mean_size": 3.4, "mean_absolute_difference_in_changes_between_members_as_percent_of_their_mean_size": 2.5}}}]}